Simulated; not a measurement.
{"formula": "NaAg2HfF8", "space_group": "P2/m", "property": "refractive index and optical absorption", "method": {"name": "r²SCAN+rVV10 by independent particles, moved to HSE06's gap, without excitons, local fields, phonons or spin–orbit coupling", "program": "dft", "known_error": "We have no test on magnets, and in our tests on 54 other crystals with direct gaps over 1.2 eV, it missed the refractive index measured below the gap by 3% on average."}, "notes": ["The onsets share the error of HSE06's gap. We have no test on such magnets, and in our tests on 44 magnetic insulators of 3d metals HSE06 missed the measured gap by 0.7 eV on average.", "The remaining notes are on the crystal's structure and ground state.", "Without a U, the gap in r²SCAN+rVV10 of a compound with moments on an open d shell can be several times too narrow.", "r²SCAN+rVV10 can choose the wrong magnetic order, or give one to a crystal that really has none."], "caution": "Some of these results are doubtful; see the notes after them.", "values": {"refractive_index_at_long_wavelengths": 1.91, "electronic_permittivity": 3.86, "refractive_index_at_589_nm": 1.28, "refractive_index_at_589_nm_by_polarisation": {"along b": 0.75, "at 15° from a": 1.52, "at 20° from c": 1.58}, "birefringence_at_long_wavelengths": 1.065, "birefringence_at_589_nm": 0.823, "abbe_number": null, "onset_of_direct_absorption_at_1_per_μm_eV": 1.18, "onset_above_band_gap_eV": 0.01, "onset_of_direct_absorption_at_10_per_μm_eV": 1.18, "direct_absorption_at_589_nm_per_μm": 0.0061, "efficiency_of_an_ideal_solar_cell_0.5_μm_thick_by_direct_absorption_percent": 15.8}, "structure": {"cell": {"a": 4.916, "b": 7.025, "c": 5.235, "beta": 95.62}, "sites": [["Na", "1a", 0, 0, 0], ["Ag", "2l", 0.5, 0.245, 0.5], ["Hf", "1b", 0, 0.5, 0], ["F", "2m", 0.3685, 0, 0.2696], ["F", "2n", 0.3524, 0.5, 0.2384], ["F", "4o", 0.1319, 0.2907, 0.7875]], "relaxed_in": "r²SCAN+rVV10", "starting_structure": "a calculated one from the Alexandria database"}, "ground_state": {"method": "r²SCAN+rVV10", "program": "dft", "energy_above_hull_meV_per_atom": 94, "magnetic_order": "antiferromagnetic"}, "notes_on_the_results": {"notes": ["Every transition is moved up by 0.64 eV, which makes the least direct gap 1.18 eV, as in HSE06. That is also its band gap, to within 0.02 eV.", "The transition across r²SCAN+rVV10's least direct gap is weak: its Kane energy 2|p|²/m is 0.07 eV, as a mean over polarisations. No transition at that point up to 3.0 eV higher has a mean Kane energy of 1 eV. But absorption is strong just above that gap, so the transition across the least direct gap doesn't describe the edge.", "Some polarisation reaches 1 per μm at 1.18 eV, but from 3.03 to 3.80 eV none does, and only at 5.21 eV do they all. The first polarisation lies along b and the last at 4° from a, 90° apart. In between, the strongest absorption falls back to 0.00 per μm, at 1.38 eV.", "Up to 8 eV, the mean ε₂, smoothed by 0.1 eV, has peaks of 9.4 at 1.2 eV, 2.0 at 4.0 eV, 0.95 at 4.6 eV and 0.52 at 6.9 eV.", "Light of 589 nm lies above the direct gap, so the index there is the real part of a complex one, which we haven't tested and which can change fast with the wavelength. The mean index rises by 0.3107 from 656 to 486 nm, for an Abbe number of 0.9, which doesn't count, since the crystal absorbs at or near those wavelengths.", "The mean indices, the absorption, its onsets and the efficiency are from n and k averaged over the three principal polarisations, whose permittivities are the eigenvalues of the complex tensor. The electronic permittivity is the mean of those eigenvalues in the static limit, and so needn't be the mean index squared. At 589 nm the three polarisations have indices of 0.75, 1.52 and 1.58, and coefficients 4πk/λ of under 0.01, under 0.01 and 0.02 per μm. The onsets that are given for single polarisations are for linear ones, which needn't be these. Where the polarisations differ much, a real film or powder can be far from their mean, depending on its grains' size and orientation.", "Sunlight (AM1.5G) offers 41.2 mA/cm² above the band gap of 1.17 eV, of which a film 500 nm thick on a mirror, with no reflection at its front, absorbs 19.9. With only the radiative loss of a perfect absorber with that gap, a film's efficiency would be 15.8%. That is as uncertain as the absorption near the edge.", "At photon energies where a polarisation has a negative ε₁ and an ε₂ under 0.05, it reflects light and hardly absorbs it, so its k counts as zero in the absorption, the onsets and the efficiency. That holds for a uniform film, and for these smeared lines, which have no far tails. Lines with tails could absorb much of that light, and so could a film of very fine grains, unless all three ε₁ are negative. Counting that k would raise the efficiency from 15.8 to 22.7%. Part of the solar current comes from photon energies at which a polarisation has a negative ε₁, and a flat face would reflect over 90% of its light. Leaving those k out would lower the efficiency from 15.8 to 12.4%.", "The shift exceeds the gap that it corrects, so the strength of the absorption near the edge is uncertain. Where that absorption is strong, the index is uncertain too, even at long wavelengths. In a magnet one shift for all transitions is crude, and those within an ion's own shell, which colour many such crystals, are missing.", "The remaining notes are on the crystal's structure and ground state.", "The crystal's relaxation moved far from the starting structure."]}, "run_times": {"this_property": ["HSE06 single point with band energies (24 atoms, 3×3×3 k-mesh, bands at 8 k-points, spin-polarised): 80 s on 16 vCPUs (Intel Xeon).", "r²SCAN+rVV10 single point with independent-particle optics (24 atoms, 128 k-points, 215 bands, k·p interpolation between the k-points, spin-polarised): 2.1 min on 16 vCPUs (Intel Xeon).", "r²SCAN+rVV10 single point with independent-particle optics (24 atoms, 128 k-points, 1 k-point for the optics, 42 empty bands, spin-polarised): 49 s on 16 vCPUs (Intel Xeon).", "Together these used 68 vCPU-minutes."]}}